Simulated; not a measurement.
{"formula": "BeZrTe", "space_group": "Cmmm", "property": "electric field gradients and quadrupole couplings", "method": {"name": "r²SCAN+rVV10", "program": "dft", "known_error": "In our tests on 74 crystals, 83 quadrupole couplings of various elements lay typically 10% from the measured ones, and within 25% four times in five, though small ones can be far off."}, "notes": ["The gradients are for atoms at rest. Vzz is the tensor's principal value of largest size. A coupling is the size of eQVzz/h, for the isotope's tabulated quadrupole moment Q (Stone, IAEA, INDC(NDS)-0833, 2021).", "Spin–orbit coupling is left out, which can move the gradients at and beside Te. In our tests it moved some heavy elements' by next to nothing, and Bi's in Bi₂Se₃ by over half."], "caution": "Some of these results are doubtful; see the notes after them.", "structure": {"cell": {"a": 3.73, "b": 19.313, "c": 3.72}, "sites": [["Be", "4i", 0, 0.2243, 0], ["Zr", "4j", 0, 0.3223, 0.5], ["Te", "4i", 0, 0.1004, 0]], "relaxed_in": "r²SCAN+rVV10", "starting_structure": "a calculated one from the Alexandria database"}, "values": {"sites": {"Be": {"Vzz_1e21_V_per_m2": 0.25, "asymmetry": 0.52, "Vzz_axis": "along b", "isotope": "9Be", "quadrupole_coupling_size_MHz": 0.325, "highest_NQR_line_MHz": 0.17}, "Zr": {"Vzz_1e21_V_per_m2": 1.06, "asymmetry": 0.87, "isotope": "91Zr", "quadrupole_coupling_size_MHz": 4.51, "highest_NQR_line_MHz": 1.22}, "Te": {"Vzz_1e21_V_per_m2": 9.49, "asymmetry": 0.03}}}, "ground_state": {"method": "r²SCAN+rVV10", "program": "dft", "energy_above_hull_meV_per_atom": 37, "magnetic_order": "none"}, "notes_on_the_results": {"notes": ["At Zr and Te, a coarser mesh of k-points may change the gradient by up to a quarter, or by 0.04 × 10²¹ V/m² where it is small.", "Where the asymmetry is near 1, Vzz's sign and axis say little.", "The remaining notes are on the crystal's structure and ground state.", "Another structure of this formula, one built by analogy with a form of BeHfTe, in space group Cmcm, lies 27 meV per atom below the crystal."]}, "run_times": {"this_property": ["r²SCAN+rVV10 single point with electric field gradients, 2 runs (6 atoms): 12 s (2,880 k-points) and 13 s (1,440 k-points) on 16 vCPUs (Intel Xeon)."]}}